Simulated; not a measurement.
{"formula": "Ta6NbW2", "space_group": "C2/m", "property": "Bader charges", "method": {"name": "r²SCAN, with Bader's analysis of the density", "program": "our DFT code", "known_error": "In our tests on over 100 crystals, our DFT code's and VASP's mean charges of an element differed by 0.01 e in the median, and by about 0.3 e at most, in perchlorates, where our DFT code's match a calculation with all the electrons."}, "notes": ["A Bader charge is not an oxidation state: in a salt it's usually smaller, and in an alloy it also counts how the atoms share the space.", "Our own script averages the atoms' charges, and gives any maximum of the density on a bond between two like atoms of a non-metal or metalloid to those atoms.", "Electrons between the atoms, as in an electride, count as an atom's unless the density has a maximum there.", "The values leave out spin–orbit coupling."], "values": {"mean_charges_e": {"Ta": 0.21, "Nb": 0.47, "W": -0.88}, "mean_basin_volumes_Å3": {"Ta": 17.0, "Nb": 15.7, "W": 19.9}}, "structure": {"cell": {"a": 10.354, "b": 3.256, "c": 9.856, "beta": 108.31}, "sites": [["Ta", "4i", 0.0077, 0, 0.3321], ["Ta", "4i", 0.3292, 0, 0.1147], ["Ta", "4i", 0.3303, 0, 0.4365], ["Nb", "2a", 0, 0, 0], ["W", "4i", 0.3329, 0, 0.7791]], "relaxed_in": "r²SCAN", "starting_structure": "a calculated one from the Alexandria database"}, "ground_state": {"method": "r²SCAN", "program": "our DFT code", "energy_above_hull_meV_per_atom": 12, "magnetic_order": "none"}, "run_times": {"this_property": ["Our DFT code, r²SCAN single point with Bader charges (9 atoms, 576 k-points): 23 s on 16 vCPUs (AMD EPYC)."]}}